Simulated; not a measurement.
{"formula": "ZrBe5", "space_group": "P6/mmm", "property": "optical response and colour of a metal", "method": {"name": "r²SCAN", "program": "dft", "known_error": "In our tests on 21 metals, its reflectance near 633 nm missed the measured one by 4 percentage points in the median, but by 19 to 28 in copper, TiN and AuAl₂, and in an earlier test by 38 in VN."}, "notes": ["The spectrum is that of independent particles, without local fields or spin–orbit coupling. The free electrons' damping isn't calculated, but taken as 0.1 eV. The transitions between bands are smeared by 0.1 eV, and their lifetimes, which would smooth peaks and dips, are left out.", "A reflectance is a flat surface's at normal incidence, and the colour is that of its mirror reflection in daylight. They and ε are means over polarisations. The film is free-standing and has that mean ε, and the sunlight is AM1.5G. The sphere is far smaller than the wavelength, and a value for a range is a mean over photon energy. The dip is the lowest clear local minimum from 390 to 750 nm, and its place is only rough.", "The lowest plasmon is taken as the first energy at which ε₁ rises through zero with an ε₂ under 2, or under 5 if that zero is sharp. The strongest peak of energy loss can lie far higher. Over 8 eV ε₁ often grazes zero, so the plasmon can be many eV wide, and another zero could have counted. Its energy hasn't been tested against measurement."], "values": {"unscreened_plasma_energy_of_free_electrons_eV": 3.59, "least_unscreened_plasma_energy_over_polarisations_eV": 3.54, "polarisation_of_plasmon_and_onset": "none, as they are those of the mean ε", "lowest_plasmon_eV": 18.24, "interband_onset_eV": null, "reflectance_percent": {"450 nm": 48, "550 nm": 48, "633 nm": 49, "650 nm": 49}, "permittivity_at_633_nm": {"ε1": 5.5, "ε2": 18}, "dip_in_reflectance": {"wavelength_nm": 500, "reflectance_percent": 47}, "interband_ε2": {"0.5 eV": 45, "0.75 eV": 32, "1 eV": 28, "1.25 eV": 23, "1.5 eV": 19, "2 eV": 18, "3 eV": 16, "5 eV": 7.1}, "colour_CIELAB": {"L*": 75, "a*": 1, "b*": 1, "C*": 1}, "sunlight_absorbed_by_an_opaque_piece_percent": 47, "daylight_through_a_10_nm_film_percent": 25, "width_of_hyperbolic_range_eV": 0.0, "absorption_of_a_small_sphere_in_water_um2_per_um3": {"400 to 700 nm": 13, "700 to 1350 nm": 6.0}, "mean_interband_ε2_from_800_to_2500_nm": 28}, "structure": {"cell": {"a": 4.566, "c": 3.456}, "sites": [["Zr", "1a", 0, 0, 0], ["Be", "2c", "1/3", "2/3", 0], ["Be", "3g", 0.5, 0, 0.5]], "relaxed_in": "r²SCAN", "starting_structure": "a calculated one from the Materials Project"}, "ground_state": {"method": "r²SCAN", "program": "dft", "energy_above_hull_meV_per_atom": 0, "magnetic_order": "none"}, "notes_on_the_results": {"notes": ["The free electrons' plasma energy is 3.59 eV (3.5 across c and 3.7 along c). The mean ε₁ first rises through zero at 1.02 eV, but with an ε₂ of 29 that is too damped to count as a plasmon. The lowest zero that is sharp, or has little loss, is the plasmon at 18.24 eV.", "Up to 8 eV, the mean ε₂ of the transitions between bands has a local peak of 9.0 at 5.6 eV. It is already over 1 at 0.3 eV, the lowest energy that is looked at, so no onset is given. A clear window, in which it stays under 1 just above the plasmon, is looked for only where the plasmon lies under 5 eV.", "At 633 nm, by axis, ε is 8.8 + 17i across c and −1.1 + 19i along c. Depending on the polarisation, it reflects 46% across c and 54% along c, a contrast of 8 points.", "Between 0.5 and 5 eV, a small sphere of it in water absorbs with its most prominent peak at 4.96 eV, where its cross-section for each volume is 65 μm² per μm³ and ε is −0.82 + 7.1i. The sphere's plasmon needs ε₁ near −3.5 and a small ε₂.", "From 2.89 eV to 3.62 eV, ε₁ is negative for one polarisation and positive for another, and that is the widest of several such stretches. But to count as hyperbolic it has to be larger in size than ε₂ in both, and no such range is 0.05 eV wide. Within that stretch it comes nearest at 3.37 eV, where ε is 4.2 + 16i across c and −3.6 + 14i along c."]}, "run_times": {"this_property": ["r²SCAN single point with independent-particle optics (6 atoms, 1,300 k-points, 27 empty bands): 4.9 min on 4 vCPUs (AMD EPYC)."]}}